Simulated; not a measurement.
{"property": "core-level binding energies and their shifts (XPS)", "surface": "bare monoclinic HfO₂(-111)", "species": "What this step leaves on the surface.", "step": "Dissociative adsorption, on bare monoclinic HfO₂(-111): SiH(NMe₂)₃ dissociates at its bond to NMe₂", "equation": "SiH(NMe₂)₃ → SiH(NMe₂)₂* + NMe₂*", "notation": "A star marks what is bound to the surface. NMe₂ is dimethylamido.", "molecules": ["SiH(NMe₂)₃, tris(dimethylamino)silane (3DMAS)"], "structure_from": "r²SCAN+rVV10 in our DFT code relaxed it, after a search with a learned potential. In that functional the step's energy is -2.77 eV, where a negative one is downhill. That doesn't show that the step occurs, and the product may have lower forms.", "series": ["Core levels after a step on several surfaces: SiH(NMe₂)₃ dissociates at its bond to NMe₂, changing the surface", "Core levels after a step on bare monoclinic HfO₂(-111): SiHL₃ dissociates at its bond to L, changing the ligand L", "Core levels after a step on bare monoclinic HfO₂(-111): a precursor of Si dissociates at its bond to NMe₂, changing the rest of the precursor"], "slab": "The slab was cut from the bulk crystal, with 3 trilayers, of which the lowest is held. Its back is bare and relaxed. Here its cell has 72 O, 36 Hf, Si, 19 H, 6 C and 3 N in all, on 1.31 nm², which makes 0.76 of the added species per nm².", "definition": "A binding energy is the energy that takes one electron out of that atom's core shell, with the other electrons relaxed and the nuclei held, as in the main line of an X-ray photoelectron spectrum (XPS). It counts from the clean face's vacuum level, with the substrate's own lines held where they are on the clean face, as spectra are aligned in practice. A measured spectrum counts from the sample's Fermi level, and so lies several eV lower, so it's the distances between the lines here, the substrate's included, that compare with one. A shift is this line less the other, so that a positive one is a higher binding energy. Its initial-state part is the change in the depth of the shell's Kohn–Sham level without a hole, and its final-state part is the rest, which is negative where the hole is better screened. Satellites, multiplets and vibrations are left out.", "method": "Plane-wave PAW DFT in VASP 6.6.1, in r²SCAN, HSE06 and PBEsol, all on that one structure, with a cutoff of 450 eV, real-space projectors, Gaussian smearing of 0.05 eV, the Γ point, and the Coulomb kernel cut off across the vacuum. The PAW files are O, Hf_sv_GW, Si_GW, H, C and N_GW. Each energy is the difference of two self-consistent total energies, with and without the hole (ΔSCF). The hole is spherical and has no spin, and the rest of the core is frozen. The runs have no spin. The electron leaves the slab. Our own classical correction turns the thin slab, with a hole in every cell, into a thick solid with one hole. It treats the hole as a charge in a layered dielectric (after Komsa and Pasquarello, Phys. Rev. Lett. 110, 095505, 2013), whose permittivity is the slab's own answer to a field in r²SCAN. With a hole the bands' fillings are held, with few or no empty bands, so VASP's warnings of too few bands and of their order are expected. The energy is minimised until a step gains under 3 meV, or for at most 16 steps (twice, if those still gain over 30), in PBEsol from the ground state's orbitals, and then in each other functional from the last one's. That aims at the state which grows out of the ground state, though where the hole pulls an empty level down, electrons can drift into it. Charges are Bader's, from critic2, and count the hole's own. They're only a rough guide to a shift, since a hole makes its atom's basin swell, and the border between two atoms of one element moves easily. So a species' gain of Bader electrons overstates what the hole draws from the slab, most of all where its atom is bonded to the surface. A bond here is a distance within about 0.4 Å of the sum of two covalent radii. For H that is 0.3 Å, so a line's fragment may be named without an H that bridges to the surface.", "scale": "The calculation gives only differences, so each functional is made to match one measured line of each element, which no shift depends on: Si 2p3/2 at 107.1 eV in SiH4 gas (our estimate from the 107.3 eV that Ozaki et al., 2016 give for Si 2p, which we take for the doublet's centre); N 1s at 405.52 eV in NH3 gas (as given by Jana and Herbert, 2023); C 1s at 290.84 eV in CH4 gas (as given by Wang and Chong, 2025); Hf 4f7/2 at 14.2 eV from the Fermi level in hafnium (as given by the X-Ray Data Booklet), with HSE06 made to match r²SCAN on HfCl4 gas instead; O 1s at 539.9 eV in H2O gas (as given by Ozaki et al., 2016). ", "known_errors": "Our lab check was on OH, water and small molecules on oxides, half of them on TiO₂. r²SCAN missed 14 measured shifts between two lines of one element in one sample by 0.30 eV on average, or 11% of their mean size (HSE06 by 0.31 eV and PBEsol by 0.29 eV), and by 1.1 at most, and had the right sign in 14 of the 14 of 0.2 eV or more. It missed 4 distances between lines of unlike elements by 0.34 eV on average, or 0.16% (HSE06 by 0.26 eV and PBEsol by 0.53 eV), and by 0.5 at most. That met our own marks. It had no case like this one, with such a species on this sort of substrate, so these values' errors may be larger. A transition metal's own line in a compound is less sure: r²SCAN missed 6 measured shifts of Ti, Cr, Fe and Co between gases by 0.45 eV on average, or 18% (HSE06 by 0.30 eV). The scale of Hf is set in a metallic crystal, and carries over to other materials less well. On such scales r²SCAN's binding energies of gases were off from measurements by -0.1 to +0.1 eV for Sn, -1.2 to -0.3 eV for Ti, -1.1 to -0.3 eV for Cr, +0.3 to +0.4 eV for Fe and +0.2 to +0.9 eV for Co (at most 0.3%), and no other element was tested. A distance between such a line and another element's has that error too, and shifts between like compounds should be surer. On the molecules by which we chose the PAW files, r²SCAN's shifts differed on average from those of all-electron PySCF, whose whole core relaxes, by 0.18 eV for Si (7%; 6 molecules; 0.11 eV in the final-state part alone), 0.04 eV for N (1%; 8 molecules; 0.02 eV in the final-state part alone), 0.05 eV for C (1%; 10 molecules; 0.03 eV in the final-state part alone), 0.04 eV for Hf (2%; 3 molecules; 0.25 eV in the final-state part alone) and 0.03 eV for O (2%; 8 molecules; 0.05 eV in the final-state part alone). In tests on a few insulators and semiconductors, a line moved by 0.03 eV on average and 0.16 at most with the holes twice as far apart, at the same coverage (21 holes, in PBEsol); by 0.03 eV on average and 0.10 at most with a thicker slab (9 holes, in PBEsol); by 0.01 eV on average and 0.08 at most with a finer k-mesh (15 holes, in PBEsol); by 0.03 eV on average and 0.13 at most with a cutoff of 600 eV and exact projectors (9 holes, in r²SCAN). Between our thin slabs of one compound, the distance of the substrate's own lines from each other varies by up to about 0.4 eV (0.7 in SrTiO₃). No shift of a surface species from a free molecule was checked against measurements, and such a one also has the error of the face's vacuum level. The lines are for this coverage, and include the field of the species in the other cells. In three PBEsol tests outside metals, a quarter of the coverage moved a line by 0.14 to 0.37 eV, or 14 to 27% of the species' change to the vacuum level. A line also depends on its structure: bonds 0.02 Å shorter moved one molecule's Hf 4f by 0.22 eV.", "substrate": {"about": "Its own lines are of a hole on one atom near the clean slab's middle, which is only 4 Å under its outermost atoms, moved by their initial-state shifts to the mean of that element's atoms there.", "binding_energy_eV": {"Hf 4f7/2": {"r²SCAN": 21.57, "HSE06": 21.54, "PBEsol": 21.24}, "O 1s": {"r²SCAN": 535.48, "HSE06": 535.48, "PBEsol": 535.65}}, "standard_deviation_of_those_atoms'_levels_in_r²SCAN_eV": {"Hf": 0.1, "O": 0.33}, "electronic_permittivity_in_the_slab's_middle_in_r²SCAN": 4.5, "change_of_the_vacuum_level_from_the_clean_face's_in_r²SCAN_eV": -1.0}, "lines": [{"line": "Si 2p3/2", "atom": "Si1", "which_is": "Si in C4H13N2Si, bonded to H and 2 N, and to O of the surface", "atoms_like_it_with_itself": 1, "bond_lengths_ang": {"H": [1.49], "N": [1.79, 1.8], "surface O": [1.61]}, "height_over_the_clean_face's_outermost_heavy_atom_ang": 1.4, "binding_energy_eV": {"r²SCAN": 107.53, "HSE06": 107.61, "PBEsol": 107.4}, "shifts": [{"from": "free SiH(NMe2)3's Si bonded to H and 3 N", "eV": {"r²SCAN": 1.37, "HSE06": 1.4, "PBEsol": 1.31}, "initial-state_part_in_r²SCAN_eV": 2.44, "final-state_part_in_r²SCAN_eV": -1.07}], "in_r²SCAN": {"bader_charge_without_and_with_the_hole_e": [2.97, 2.7], "species'_gain_of_bader_electrons_with_the_hole": 0.32, "correction_for_the_hole's_images_already_included_eV": 2.57}}, {"line": "N 1s", "atom": "N2", "which_is": "N in C4H13N2Si, bonded to 2 C and Si, and to Hf of the surface", "atoms_like_it_with_itself": 2, "bond_lengths_ang": {"C": [1.49, 1.49], "Si": [1.8], "surface Hf": [2.49]}, "height_over_the_clean_face's_outermost_heavy_atom_ang": 1.3, "binding_energy_eV": {"r²SCAN": 404.95, "HSE06": 405.05, "PBEsol": 405.05}, "shifts": [{"from": "free SiH(NMe2)3's N bonded to 2 C and Si", "eV": {"r²SCAN": 1.2, "HSE06": 1.26, "PBEsol": 1.14}, "initial-state_part_in_r²SCAN_eV": 2.5, "final-state_part_in_r²SCAN_eV": -1.3}], "in_r²SCAN": {"bader_charge_without_and_with_the_hole_e": [-1.48, -1.32], "species'_gain_of_bader_electrons_with_the_hole": 0.17, "correction_for_the_hole's_images_already_included_eV": 2.59}}, {"line": "C 1s", "atom": "C3", "which_is": "C in C4H13N2Si, bonded to 3 H and N", "atoms_like_it_with_itself": 4, "bond_lengths_ang": {"H": [1.09, 1.09, 1.1], "N": [1.47]}, "height_over_the_clean_face's_outermost_heavy_atom_ang": 1.9, "binding_energy_eV": {"r²SCAN": 291.51, "HSE06": 291.56, "PBEsol": 291.43}, "shifts": [{"from": "free SiH(NMe2)3's C bonded to 3 H and N", "eV": {"r²SCAN": 0.38, "HSE06": 0.42, "PBEsol": 0.32}, "initial-state_part_in_r²SCAN_eV": 1.6, "final-state_part_in_r²SCAN_eV": -1.22}], "in_r²SCAN": {"bader_charge_without_and_with_the_hole_e": [0.3, -0.8], "species'_gain_of_bader_electrons_with_the_hole": 0.15, "range_of_the_like_atoms'_initial-state_shifts_from_this_one_eV": [-0.05, 0.05], "correction_for_the_hole's_images_already_included_eV": 2.63}}, {"line": "N 1s", "atom": "N4", "which_is": "N in C2H6N, bonded to 2 C, and to Hf of the surface", "atoms_like_it_with_itself": 1, "bond_lengths_ang": {"C": [1.45, 1.45], "surface Hf": [2.07]}, "height_over_the_clean_face's_outermost_heavy_atom_ang": 1.3, "binding_energy_eV": {"r²SCAN": 402.18, "HSE06": 402.21, "PBEsol": 402.39}, "shifts": [{"from": "free SiH(NMe2)3's N bonded to 2 C and Si", "eV": {"r²SCAN": -1.56, "HSE06": -1.58, "PBEsol": -1.52}, "initial-state_part_in_r²SCAN_eV": -0.02, "final-state_part_in_r²SCAN_eV": -1.54}], "in_r²SCAN": {"bader_charge_without_and_with_the_hole_e": [-1.29, -1.19], "species'_gain_of_bader_electrons_with_the_hole": 0.29, "correction_for_the_hole's_images_already_included_eV": 2.56}}, {"line": "C 1s", "atom": "C5", "which_is": "C in C2H6N, bonded to 3 H and N", "atoms_like_it_with_itself": 2, "bond_lengths_ang": {"H": [1.08, 1.1, 1.1], "N": [1.45]}, "height_over_the_clean_face's_outermost_heavy_atom_ang": 2.1, "binding_energy_eV": {"r²SCAN": 290.03, "HSE06": 290.04, "PBEsol": 290.04}, "shifts": [{"from": "free SiH(NMe2)3's C bonded to 3 H and N", "eV": {"r²SCAN": -1.1, "HSE06": -1.1, "PBEsol": -1.07}, "initial-state_part_in_r²SCAN_eV": 0.08, "final-state_part_in_r²SCAN_eV": -1.18}], "in_r²SCAN": {"bader_charge_without_and_with_the_hole_e": [0.44, -0.73], "species'_gain_of_bader_electrons_with_the_hole": 0.19, "range_of_the_like_atoms'_initial-state_shifts_from_this_one_eV": [0.0, 0.27], "correction_for_the_hole's_images_already_included_eV": 2.68}}, {"line": "Hf 4f7/2", "atom": "Hf6", "which_is": "surface Hf bonded to 6 O, and to N of the species", "atoms_like_it_with_itself": 1, "bond_lengths_ang": {"O": [2.13, 2.14, 2.19, 2.27, 2.32, 2.37], "species N": [2.07]}, "height_over_the_clean_face's_outermost_heavy_atom_ang": -0.8, "binding_energy_eV": {"r²SCAN": 21.34, "HSE06": 21.33, "PBEsol": 21.01}, "shifts": [{"from": "the substrate's own line", "eV": {"r²SCAN": -0.23, "HSE06": -0.21, "PBEsol": -0.23}, "initial-state_part_in_r²SCAN_eV": -0.2, "final-state_part_in_r²SCAN_eV": -0.03}], "in_r²SCAN": {"bader_charge_without_and_with_the_hole_e": [2.62, 2.71], "correction_for_the_hole's_images_already_included_eV": 2.4}}, {"line": "Hf 4f7/2", "atom": "Hf7", "which_is": "surface Hf bonded to 6 O, and to N of the species", "atoms_like_it_with_itself": 2, "bond_lengths_ang": {"O": [2.03, 2.09, 2.1, 2.17, 2.22, 2.28], "species N": [2.43]}, "height_over_the_clean_face's_outermost_heavy_atom_ang": -0.9, "binding_energy_eV": {"r²SCAN": 21.79, "HSE06": 21.79, "PBEsol": 21.45}, "shifts": [{"from": "the substrate's own line", "eV": {"r²SCAN": 0.22, "HSE06": 0.26, "PBEsol": 0.21}, "initial-state_part_in_r²SCAN_eV": 0.21, "final-state_part_in_r²SCAN_eV": 0.01}], "in_r²SCAN": {"bader_charge_without_and_with_the_hole_e": [2.63, 2.75], "correction_for_the_hole's_images_already_included_eV": 2.35}}, {"line": "O 1s", "atom": "O8", "which_is": "surface O bonded to 2 Hf, and to Si of the species", "atoms_like_it_with_itself": 1, "bond_lengths_ang": {"Hf": [2.18, 2.28], "species Si": [1.61]}, "height_over_the_clean_face's_outermost_heavy_atom_ang": 0.1, "binding_energy_eV": {"r²SCAN": 536.64, "HSE06": 536.62, "PBEsol": 536.72}, "shifts": [{"from": "the substrate's own line", "eV": {"r²SCAN": 1.16, "HSE06": 1.14, "PBEsol": 1.07}, "initial-state_part_in_r²SCAN_eV": 0.46, "final-state_part_in_r²SCAN_eV": 0.7}], "in_r²SCAN": {"bader_charge_without_and_with_the_hole_e": [-1.5, -0.88], "correction_for_the_hole's_images_already_included_eV": 2.45}}], "agreement_of_the_functionals": {"shifts_whose_sign_they_agree_on": 8, "shifts_whose_sign_they_disagree_on": 0, "their_mean_span": "0.07 eV, or 8% of the shifts' mean size"}, "clean_face's_top_atoms'_binding_energies_in_r²SCAN_eV": ["O bonded to 2 Hf, 0.0 Å deep: 534.35", "Hf bonded to 6 O, 1.4 Å deep: 21.67", "O bonded to 3 Hf, 0.5 Å deep: 535.17", "Hf bonded to 7 O, 1.4 Å deep: 21.33", "O bonded to 4 Hf, 2.2 Å deep: 535.37", "O bonded to 3 Hf, 1.0 Å deep: 535.04", "O bonded to 3 Hf, 2.5 Å deep: 535.28"], "structure": {"about": "In Å, with z along the outward normal. The atoms with lines are numbered, and the rest of the species and the slab's nearest atoms follow.", "cell_ang": [[11.87, 0.0, 0.0], [-4.945, 11.033, 0.0], [0.0, 0.0, 23.0]], "atoms": ["Si1 0.00 0.00 0.00", "N2 -0.59 -1.70 -0.10", "C3 -2.52 1.37 0.51", "N4 -6.61 1.43 -0.07", "C5 -6.41 2.59 0.78", "Hf6 -6.82 1.41 -2.13", "Hf7 -0.74 1.73 -2.30", "O8 0.88 0.53 -1.24", "H 0.77 -0.01 1.27", "C -6.54 0.25 0.75", "H -7.20 2.66 1.55", "H -6.39 3.51 0.21", "H -5.45 2.52 1.33", "H -7.35 0.22 1.49", "H -5.59 0.20 1.31", "H -6.60 -0.67 0.16", "C -1.82 -1.93 0.70", "C 0.48 -2.57 0.44", "H -2.69 -1.48 0.22", "H -1.72 -1.54 1.72", "H -2.00 -3.01 0.76", "H 0.61 -2.42 1.52", "H 1.44 -2.33 -0.04", "H 0.24 -3.61 0.24", "N -1.11 1.40 0.09", "C -0.43 2.49 0.84", "H -3.06 0.59 -0.02", "H -2.98 2.33 0.28", "H -2.61 1.18 1.58", "H -0.47 2.30 1.92", "H 0.62 2.57 0.54", "H -0.93 3.43 0.62", "O 0.36 0.91 -3.79", "O -2.45 1.78 -3.51", "O 0.67 3.28 -2.18", "O -8.07 -0.30 -1.81", "O -4.81 1.97 -2.58", "O -1.79 3.58 -1.84", "Hf 2.10 -0.14 -2.93", "O -5.58 -0.38 -2.25", "O -1.81 -0.19 -1.99", "O -7.44 3.58 -1.89", "O -8.86 1.83 -3.17", "O -6.79 1.00 -4.47", "Hf -1.21 -2.26 -2.44", "O -4.72 4.46 -1.37", "O 0.03 -4.01 -2.26", "O 0.82 -1.71 -2.64", "O -2.41 -3.84 -1.78", "Hf -6.85 -2.06 -2.26", "Hf -3.73 0.18 -2.84", "O -5.34 -2.94 -1.35", "Hf 1.92 -3.52 -2.84", "Hf -6.24 5.35 -2.29", "Hf -0.56 5.09 -2.53", "O 3.78 -3.92 -1.91"]}, "run_times": ["the ground state of a slab in VASP, in PBEsol and then r²SCAN and then HSE06, with its answer to a field (137 atoms): 4,243 s on 16 vCPUs (Intel Xeon).", "a core hole of a slab in VASP, in PBEsol and then r²SCAN and then HSE06, 8 runs (137 atoms): 1,647 to 3,209 s each on 16 vCPUs (AMD EPYC, Intel Xeon)."]}